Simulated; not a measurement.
{"formula": "Y3As2P", "space_group": "P-3m1", "property": "optical response and colour of a metal", "method": {"name": "r²SCAN", "program": "dft", "known_error": "In our tests on 21 metals, its reflectance near 633 nm missed the measured one by 4 percentage points in the median, but by 19 to 28 in copper, TiN and AuAl₂, and in an earlier test by 38 in VN."}, "notes": ["The spectrum is that of independent particles, without local fields or spin–orbit coupling. The free electrons' damping isn't calculated, but taken as 0.1 eV. The transitions between bands are smeared by 0.1 eV, and their lifetimes, which would smooth peaks and dips, are left out.", "A reflectance is a flat surface's at normal incidence, and the colour is that of its mirror reflection in daylight. They and ε are means over polarisations. The film is free-standing and has that mean ε, and the sunlight is AM1.5G. The sphere is far smaller than the wavelength, and a value for a range is a mean over photon energy.", "The lowest plasmon is taken as the first energy at which ε₁ rises through zero with an ε₂ under 2, or under 5 if that zero is sharp. The strongest peak of energy loss can lie far higher. Over 8 eV ε₁ often grazes zero, so the plasmon can be many eV wide, and another zero could have counted. Its energy hasn't been tested against measurement."], "values": {"unscreened_plasma_energy_of_free_electrons_eV": 1.77, "polarisation_of_plasmon_and_onset": "none, as they are those of the mean ε", "lowest_plasmon_eV": 10.88, "interband_onset_eV": null, "reflectance_percent": {"450 nm": 35, "550 nm": 35, "633 nm": 36, "650 nm": 37}, "permittivity_at_633_nm": {"ε1": 8.1, "ε2": 10}, "interband_ε2": {"0.5 eV": 0.7, "0.75 eV": 0.36, "1 eV": 6.2, "1.25 eV": 10, "1.5 eV": 12, "2 eV": 9.8, "3 eV": 9.5, "5 eV": 9.2}, "colour_CIELAB": {"L*": 66, "a*": 1, "b*": 0, "C*": 1}, "sunlight_absorbed_by_an_opaque_piece_percent": 63, "daylight_through_a_10_nm_film_percent": 41, "width_of_hyperbolic_range_eV": 0.0, "absorption_of_a_small_sphere_in_water_um2_per_um3": {"400 to 700 nm": 12, "700 to 1350 nm": 3.9}, "mean_interband_ε2_from_800_to_2500_nm": 6.0}, "structure": {"cell": {"a": 4.084, "c": 10.012}, "sites": [["Y", "1a", 0, 0, 0], ["Y", "2d", "1/3", "2/3", 0.3384], ["As", "2d", "1/3", "2/3", 0.8311], ["P", "1b", 0, 0, 0.5]], "relaxed_in": "r²SCAN", "starting_structure": "a calculated one from the Open Quantum Materials Database"}, "ground_state": {"method": "r²SCAN", "program": "dft", "energy_above_hull_meV_per_atom": 3, "magnetic_order": "none"}, "notes_on_the_results": {"notes": ["The mean ε₁ first rises through zero at 0.47 eV, but with an ε₂ of 3.9 that is too damped to count as a plasmon. With such a loss a zero counts only if its width is under a fifth of its energy, and this one's width is 0.11 eV, which depends on the assumed damping. The lowest zero that is sharp, or has little loss, is the plasmon at 10.88 eV.", "Up to 8 eV, the mean ε₂ of the transitions between bands has a local peak of 12 at 1.6 eV. It is already over 1 at 0.3 eV, the lowest energy that is looked at, so no onset is given. But it falls under 1 higher up. Counting only energies below 5 eV, it stays there longest from 0.46 eV, and that stretch ends at 0.81 eV. A clear window, in which it stays under 1 just above the plasmon, is looked for only where the plasmon lies under 5 eV.", "The absorption of a small sphere of it in water has no strong, clear peak between 0.5 and 5 eV, but rises to 43 μm² per μm³ by 5 eV. The sphere's plasmon needs ε₁ near −3.5 and a small ε₂."]}, "run_times": {"this_property": ["r²SCAN single point with independent-particle optics (6 atoms, 540 k-points, 91 bands, k·p interpolation between the k-points): 46 s on 4 vCPUs (AMD EPYC)."]}}